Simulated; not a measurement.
{"formula": "Cs2SeO3", "space_group": "P-3m1", "property": "elastic stiffness", "method": {"name": "r²SCAN, from the stresses under strains of about 1% with the atoms relaxed, at 0 K", "program": "dft", "known_error": "In our tests of r²SCAN on semiconductors and insulators without moments, the bulk modulus was typically 6% from the measured one (167 crystals), and the shear modulus 4%, mostly too high (57)."}, "notes": ["The constants are the independent ones, in Voigt's notation, with x along a and y in the plane of a and b.", "The first three moduli are a polycrystal's, as Hill's means of Reuss's and Voigt's bounds, and they give the sound speeds and the Debye temperature. The hydrostatic bulk modulus is a single crystal's, in the limit of zero pressure. The minimum conductivity is Cahill's estimate of what vibrations alone would carry in the same solid fully disordered, at high temperature, and isn't the crystal's.", "An elastically stable crystal can still have unstable vibrations.", "The remaining notes are on the crystal's structure and ground state.", "The gap in r²SCAN is typically 20 to 30% too narrow, by our tests."], "structure": {"cell": {"a": 6.631, "c": 7.916}, "sites": [["Cs", "1a", 0, 0, 0], ["Cs", "1b", 0, 0, 0.5], ["Cs", "2d", "1/3", "2/3", 0.1534], ["Se", "2d", "1/3", "2/3", 0.6804], ["O", "6i", 0.1996, 0.8004, 0.7715]], "relaxed_in": "r²SCAN", "starting_structure": "a calculated one from the Open Quantum Materials Database"}, "values": {"bulk_modulus_GPa": 22.4, "shear_modulus_GPa": 7.4, "young_modulus_GPa": 20.0, "poisson_ratio": 0.35, "elastically_stable": true, "elastic_constants_GPa": {"C11": 38.9, "C12": 19.1, "C13": 14.9, "C33": 29.4, "C44": 5.0, "C14": 0.5}, "density_g_per_cm3": 4.33, "hydrostatic_bulk_modulus_GPa": 22.1, "bulk_modulus_bounds_GPa": [22.1, 22.8], "shear_modulus_bounds_GPa": [7.0, 7.9], "universal_anisotropy_index": 0.68, "bulk_over_shear_modulus": 3.02, "young_moduli_along_x_y_z_GPa": [27.0, 27.0, 21.7], "linear_compressibilities_along_x_y_z_per_TPa": [11.5, 11.5, 22.4], "longitudinal_sound_speed_km_per_s": 2.73, "transverse_sound_speed_km_per_s": 1.31, "mean_sound_speed_km_per_s": 1.47, "debye_temperature_K": 150, "minimum_lattice_thermal_conductivity_W_per_m_K": 0.35}, "ground_state": {"method": "r²SCAN", "program": "dft", "energy_above_hull_meV_per_atom": 0, "magnetic_order": "none"}, "notes_on_the_results": {"notes": ["The remaining notes are on the crystal's structure and ground state.", "The crystal's relaxation began in space group P-3 with 12 atoms in the primitive cell, and ended within 0.03 Å of the higher symmetry of space group P-3m1."]}, "run_times": {"this_property": ["r²SCAN relaxation in a fixed cell for the elastic constants, 5 runs (12 atoms, 81 k-points): from 6 s (1 step) to 33 s (5 steps) on 16 vCPUs, summing to 1.8 min."]}}